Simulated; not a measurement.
{"formula": "Mg2CoF6", "space_group": "R3", "property": "effective masses", "method": {"name": "r²SCAN+U without spin–orbit coupling or phonons, as the bare bands' conductivity masses, averaged over each edge's carriers at 300 K", "program": "The DFT code and BoltzTraP2 26.3.1"}, "notes": ["A carrier's mass is the harmonic mean over directions.", "The distance to the next band is the least at one k-point, among the states within 0.1 eV of the edge.", "A density-of-states mass is that of one band with both spins which would hold as many carriers.", "The moments are held in their order, which a real crystal may have lost at 300 K. Another order, even of nearly the same energy, can halve or double a heavy mass.", "Values are capped at 50 mₑ. A heavier mass is only rough, and the interpolation's noise can make it far too light.", "These masses can depend strongly on the U, and with the same U two codes differed by a quarter in one of our tests. Real carriers in such a crystal may hop as small polarons, which are left out.", "Coordinates of k are in the reciprocal axes of the conventional cell.", "The remaining notes are on the crystal's structure and ground state.", "In our tests on five chlorides and bromides, the gap in r²SCAN with a U was up to 1.5 eV too narrow. We have tested no fluoride, whose gap may be several eV too narrow.", "r²SCAN+U can choose the wrong magnetic order, or give one to a crystal that really has none."], "caution": "Some of these results are doubtful; see the notes after them.", "values": {"electron_mass_mₑ": "over 50", "electron_masses_by_direction_mₑ": {"in the ab plane": "over 50", "along c": "over 50"}, "electron_density_of_states_mass_mₑ": 39, "effective_density_of_conduction_states_at_300_K_per_cm3": 6.1e+21, "conduction_bottom_at": "zone-boundary point k = (0, 0, 1.5)", "distance_to_the_next_conduction_band_of_its_spin_eV": 1.01, "distance_to_the_conduction_bottom_of_the_other_spin_eV": 0.94, "hole_mass_mₑ": "over 50", "hole_masses_by_direction_mₑ": {"in the ab plane": 46, "along c": "over 50"}, "hole_density_of_states_mass_mₑ": 33, "effective_density_of_valence_states_at_300_K_per_cm3": 4.7e+21, "valence_top_at": "zone-boundary point k = (0.5, 0, 0.5)", "distance_to_the_next_valence_band_of_its_spin_eV": 0.0, "distance_to_the_valence_top_of_the_other_spin_eV": 0.97}, "structure": {"cell": {"a": 5.173, "c": 13.943}, "sites": [["Mg", "3a", 0, 0, 0], ["Mg", "3a", 0, 0, 0.198], ["Co", "3a", 0, 0, 0.5049], ["F", "9b", 0.0115, 0.3399, 0.5916], ["F", "9b", 0.0308, 0.6286, 0.7666]], "relaxed_in": "r²SCAN+U (U = 2.3 eV on Co)", "starting_structure": "a calculated one from the Alexandria database"}, "ground_state": {"method": "r²SCAN+U", "program": "dft", "energy_above_hull_meV_per_atom": 85, "magnetic_order": "ferromagnetic", "kind_of_order_is_decided_in_this_method": false}, "notes_on_the_results": {"notes": ["Electrons, whose edge lies at the zone-boundary point k = (0, 0, 1.5): 1900 mₑ in the ab plane and 4500 along c, with a harmonic mean of 2300. Their density-of-states mass, that of one band with both spins which would hold as many carriers as all their valleys do, is 38.8 mₑ. At the edge's own wavevector, the next band of its spin lies 1.14 eV higher. Among the states within 0.1 eV of the edge, that vertical distance falls to about 1.01 eV. The other spin's edge lies about 0.94 eV higher.", "Holes, whose edge lies at the zone-boundary point k = (0.5, 0, 0.5): 46.1 mₑ in the ab plane and 810 along c, with a harmonic mean of 67. Their density-of-states mass, that of one band with both spins which would hold as many carriers as all their valleys do, is 32.9 mₑ. At the edge's own wavevector, the next band of its spin lies 0.10 eV lower. Among the states within 0.1 eV of the edge, that vertical distance falls to zero. The other spin's edge lies about 0.97 eV lower.", "The remaining notes are on the crystal's structure and ground state.", "The magnetic order is undecided, since the lowest states are too close to rank with confidence."], "on_the_method": {"known_error": "We have no test on magnets or on bands as narrow as its electrons' and holes', whose masses depend strongly on the functional and the U, and whose real carriers often hop as small polarons."}}, "run_times": {"this_property": ["r²SCAN+U single point with band energies, 5 runs (9 atoms, 8×8×8 k-mesh, spin-polarised): from 12 s (bands at 1 k-point) to 30 s (bands at 320 k-points) on 16 vCPUs (AMD EPYC), summing to 93 s.", "BoltzTraP2, band interpolation and Boltzmann transport (9 atoms, 3 bands, 78 irreducible k-points): 6 s on 4 vCPUs (AMD EPYC).", "Together these used 25 vCPU-minutes."]}}